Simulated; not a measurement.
{"formula": "Co2(PO4)(OH)", "space_group": "Pnnm", "property": "band gap", "method": {"name": "HSE06, without phonons or spin–orbit coupling", "program": "dft", "known_error": "In our tests on 44 magnetic insulators of 3d metals, HSE06 missed the measured gap, mostly an edge of absorption, by 0.7 eV on average, and was usually too wide."}, "notes": ["Excitations within a partly filled d shell can absorb light far below this gap.", "The remaining notes are on the crystal's structure and ground state.", "r²SCAN+U can choose the wrong magnetic order, or give one to a crystal that really has none."], "values": {"band_gap_eV": 4.34, "gap_type": "direct", "valence_top_at": "Γ", "conduction_bottom_at": "Γ", "least_direct_gap_eV": 4.34, "sizes_of_the_largest_moments_within_atomic_spheres_μB": {"Co": 2.61}}, "structure": {"cell": {"a": 8.111, "b": 8.336, "c": 5.983}, "sites": [["Co", "4e", 0, 0, 0.2458], ["Co", "4g", 0.1398, 0.3712, 0], ["H", "4g", 0.2263, 0.0833, 0], ["P", "4g", 0.2472, 0.7418, 0], ["O", "4g", 0.1088, 0.6139, 0], ["O", "4g", 0.1154, 0.1251, 0], ["O", "4g", 0.4119, 0.6479, 0], ["O", "8h", 0.2312, 0.849, 0.2091]], "relaxed_in": "r²SCAN+U (U = 2.3 eV on Co)", "starting_structure": "a calculated one from the Materials Project"}, "ground_state": {"method": "r²SCAN+U", "program": "dft", "energy_above_hull_meV_per_atom": 0, "band_gap_eV": 3.16, "magnetic_order": "antiferromagnetic"}, "run_times": {"this_property": ["HSE06 single point (36 atoms, 16 k-points, spin-polarised): 81 s on 16 vCPUs (AMD EPYC)."]}}